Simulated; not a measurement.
{"material": "I-42d SiO₂(100) on Fm-3m Ir(111)", "what": "A dielectric film's permittivity, and the inverse capacitance of its ideal interface, calculated in r²SCAN+rVV10", "check_against_measurements": "The interface capacitance from this method failed its check against measurements, so it is only an ideal, abrupt interface's and shouldn't be taken for a real device's. On six measured capacitors it did worse than guessing, being about 60 m²/F too low for two of amorphous Al₂O₃, for which sapphire stood in, and from 7 too low to 9 too high for the others. The permittivities were far better than guessing, but also missed the bars that were set beforehand: the static one through a few crystals with soft modes, and the electronic one narrowly.", "cell": {"method": "Both lattices are from r²SCAN+rVV10 in VASP, and the electrode is strained to fit the film. This is the pair's smallest fit, whose faces needn't be those that would grow. The learned potential PET-MAD, with D3's dispersion, relaxed 32 placings and chose the endings and how the two lie. r²SCAN+rVV10 in our DFT code then relaxed the stack to 0.01 eV/Å, within any symmetry that it nearly had, and with the electrode's last 3 Å held where that potential left it. The DFT runs have no spin. It wasn't searched for unstable modes, and nothing tests whether the two would react.", "film": {"bulk_lattice_lengths_A": [4.886, 4.886, 7.298], "atoms": 108, "thickness_between_outer_atoms_A": 21.5, "plane_at_the_interface_before_relaxing": "2 O"}, "electrode": {"bulk_lattice_lengths_A": [3.833, 3.833, 3.833], "atoms": 55, "thickness_between_outer_atoms_A": 8.9, "plane_at_the_interface_before_relaxing": "11 Ir", "strain_in_the_plane": "+3.8% and −1.8%"}, "shortest_distance_across": "1.98 Å, from the electrode's Ir to the film's O"}, "with_frozen_ions": {"method": "r²SCAN+rVV10, with electrons and then holes drawn in by a charged sheet over the film. The ions are frozen.", "program": "our DFT code", "no_value": "The gate changed the filling of the film's own levels by more than our limit, which is 2% of the added carriers, with both electrons and holes. That says nothing of a real stack's leakage, since this functional's gaps are too narrow and the levels may belong to the film's cut faces."}, "bulk_crystal": {"method": "The dielectric response of the film's bulk crystal in r²SCAN+rVV10, along the film's normal, at 0 K and in a fixed cell", "program": "our DFT code", "known_error": "Against measurements, the electronic value was 5% too high on average (41 crystals). The static one was a median of 5% off (43), but up to 60% too high where a mode is soft, and over three times too high in rutile.", "pressure_at_this_lattice_GPa": -0.3, "static_permittivity": 3.75, "electronic_permittivity": 2.2}, "structure": {"about": "As relaxed above. The first 108 atoms are the film's.", "cell_in_the_plane_A": [[0.0, 7.298], [-9.771, 0.0]], "symbols": "O O Si Si O O O O Si Si O O O O Si Si O O O O Si Si O O O O Si Si O O O O Si Si O O O O Si Si O O O O Si Si O O O O Si Si O O O O Si Si O O O O Si Si O O O O Si Si O O O O Si Si O O O O Si Si O O O O Si Si O O O O Si Si O O O O Si Si O O O O Si Si O O Ir Ir Ir Ir Ir Ir Ir Ir Ir Ir Ir Ir Ir Ir Ir Ir Ir Ir Ir Ir Ir Ir Ir Ir Ir Ir Ir Ir Ir Ir Ir Ir Ir Ir Ir Ir Ir Ir Ir Ir Ir Ir Ir Ir Ir Ir Ir Ir Ir Ir Ir Ir Ir Ir Ir", "positions_A": "-3.26 4.51 37.99; -1.24 6.37 37.31; -2.55 5.35 36.95; -5.04 6.99 36.38; -3.56 6.56 36.22; -0.56 0.95 35.51; -1.91 4.66 35.57; -3.66 2.75 34.86; -4.89 1.90 34.28; -2.46 3.73 34.39; -1.23 2.83 33.82; -3.03 4.65 33.19; -4.40 1.00 33.03; -1.24 6.44 32.43; -2.47 5.51 31.94; -0.03 7.34 31.86; -3.67 6.41 31.36; -0.56 0.92 30.61; -1.94 4.51 30.79; -3.71 2.74 29.97; -0.04 1.87 29.41; -2.48 3.69 29.52; -1.27 2.80 28.93; -3.01 4.71 28.39; -4.42 1.04 28.09; -1.24 6.47 27.54; -2.47 5.51 27.10; -4.91 0.03 26.92; -3.68 6.38 26.49; -0.55 0.90 25.68; -1.94 4.45 26.01; -3.71 2.71 25.11; -0.06 1.88 24.49; -2.49 3.69 24.70; -1.28 2.84 24.06; -3.05 4.79 23.66; -4.39 1.11 23.13; -1.23 6.38 22.63; -2.51 5.46 22.30; -4.87 0.08 21.97; -3.67 6.36 21.63; -0.56 0.76 20.71; -2.09 4.25 21.31; -3.83 2.85 19.90; -9.83 1.88 19.66; -2.48 3.72 19.85; -1.30 2.82 19.25; -2.67 5.02 18.93; -4.61 1.15 18.03; -1.48 7.04 17.73; -2.42 5.74 17.53; -5.17 7.24 17.08; -3.93 6.09 16.98; -1.69 4.77 16.44; -8.13 4.48 37.94; -6.12 6.36 37.30; -7.43 5.35 36.92; -0.15 7.01 36.40; -8.44 6.58 36.24; -5.46 0.91 35.47; -6.80 4.70 35.52; -8.54 2.78 34.85; -9.77 1.92 34.30; -7.34 3.74 34.36; -6.12 2.83 33.81; -7.90 4.63 33.14; -9.29 0.99 33.07; -6.13 6.44 32.42; -7.35 5.52 31.91; -4.91 7.34 31.83; -8.57 6.43 31.36; -5.43 0.88 30.56; -6.82 4.56 30.73; -8.59 2.77 29.98; -4.93 1.86 29.38; -7.37 3.70 29.49; -6.16 2.80 28.92; -7.91 4.69 28.33; -9.28 1.02 28.15; -6.14 6.46 27.52; -7.36 5.52 27.06; -0.03 0.06 26.96; -8.58 6.41 26.48; -5.42 0.82 25.60; -6.83 4.49 25.94; -8.59 2.75 25.04; -4.92 1.85 24.47; -7.35 3.70 24.63; -6.14 2.81 24.04; -7.83 4.78 23.53; -9.36 1.03 23.20; -6.12 6.55 22.58; -7.32 5.55 22.21; -0.04 0.00 22.04; -8.56 6.38 21.61; -5.31 0.84 20.61; -6.80 4.46 21.14; -8.66 2.73 20.38; -5.03 1.89 19.42; -7.47 3.69 19.88; -6.34 2.80 19.15; -8.12 4.82 18.90; -9.26 1.27 18.27; -6.36 6.61 18.02; -7.54 5.58 17.61; -0.14 0.42 17.04; -8.76 6.46 16.88; -6.97 4.44 16.64; -4.68 1.10 6.00; -4.95 2.66 8.15; -3.45 2.23 10.33; -4.61 1.12 12.52; -4.88 2.65 14.68; -2.91 6.41 6.00; -3.18 0.67 8.15; -1.68 0.23 10.35; -2.83 6.44 12.53; -3.09 0.73 14.67; -3.79 3.76 6.00; -4.07 5.31 8.15; -2.57 4.87 10.35; -3.73 3.80 12.59; -4.03 5.36 14.70; -0.24 7.08 6.00; -0.51 1.33 8.15; -8.78 0.91 10.33; -0.19 7.09 12.58; -0.44 1.32 14.89; -1.13 4.42 6.00; -1.40 5.98 8.15; -9.67 5.54 10.34; -1.06 4.44 12.50; -1.35 5.92 14.67; -2.02 1.77 6.00; -2.29 3.32 8.15; -0.79 2.88 10.34; -1.95 1.82 12.58; -2.20 3.34 14.74; -7.35 0.44 6.00; -7.62 2.00 8.15; -6.11 1.56 10.34; -7.30 0.44 12.54; -7.55 1.99 14.67; -8.23 5.09 6.00; -8.51 6.64 8.15; -7.00 6.22 10.36; -8.17 5.10 12.56; -8.43 6.65 14.70; -9.12 2.43 6.00; -9.39 3.99 8.15; -7.88 3.55 10.33; -9.07 2.43 12.53; -9.34 3.92 14.64; -5.57 5.75 6.00; -5.84 0.01 8.15; -4.33 6.88 10.34; -5.52 5.77 12.58; -5.74 0.11 14.82; -6.46 3.10 6.00; -6.73 4.65 8.15; -5.23 4.21 10.35; -6.40 3.10 12.55; -6.68 4.63 14.69"}, "run_times": ["structure search with the learned potential PET-MAD and D3 (163 atoms): 464 s on 16 vCPUs (AMD EPYC).", "r²SCAN+rVV10 relaxation of the stack in our DFT code (163 atoms): 531 s on 32 vCPUs (AMD EPYC).", "r²SCAN+rVV10 gating of the stack with frozen ions in our DFT code, 2 runs (163 atoms): 546 to 602 s each on 32 vCPUs (AMD EPYC).", "r²SCAN+rVV10 dielectric response of the bulk crystal in our DFT code (6 atoms): 30 s on 16 vCPUs (AMD EPYC)."]}